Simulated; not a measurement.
{"property": "migration barrier of a dopant or an impurity", "host": "Au", "host_structure": "fcc", "guest": "Ge", "defect": "Ge on a site of Au, paired with a vacancy of Au", "definition": "The highest point of the lowest path that was found on which the guest can travel without end in at least one direction, counted from the defect's lowest form (a form is a relaxed local minimum). As for diffusion in equilibrium, the path needn't pass through that form, though a guest that starts there has to get out of it first. Only paths on which the vacancy stays within 4.2 Å of the guest's site count, so the path has any way that the vacancy needs round the guest as well as their exchange. It leaves out the energy to form the vacancy.", "method": "Plane-wave PAW DFT in our DFT code, on the host's r²SCAN lattice, with the supercell fixed and all atoms free. Forms were relaxed from many starts and joined by climbing-image elastic bands, in r²SCAN at 420 eV, in 108 sites with 2×2×2 k-points. In all it took 8 relaxations and 10 bands in r²SCAN. r²SCAN's barrier is from single points on the deciding structures, at 520 eV with 4×4×4 k-points. It has no spin polarisation. There is no zero-point, thermal, spin–orbit or added dispersion term.", "known_errors": "r²SCAN missed 10 measured activation energies of solutes in Cu and Al by 0.23 eV on average (at worst 0.56 too low). No other host was checked. The search can miss a lower form or path. A second one, with other random starts and twice the effort, moved 3 of 97 barriers by over 0.1 eV. VASP, on the same structures, came within 0.02 eV of 18 r²SCAN barriers of closed-shell defects in hosts with a gap, on average, and 0.11 at worst.", "migration_barrier_eV": {"r2SCAN": 0.35}, "r2SCAN_barrier_is_for_travel": "in all three dimensions", "highest_hop_in_which_the_guest_moves": {"top_over_the_lowest_form_eV": {"r2SCAN": 0.14}, "top_over_its_own_lower_end_in_r2SCAN_as_relaxed_eV": 0.16}, "diffusion_by_thermal_vacancies": {"about": "The activation energy is the formation energy, less the binding (positive if they attract), plus the migration barrier, all in r²SCAN.", "r2SCAN_vacancy_formation_eV": 0.46, "r2SCAN_binding_of_the_lowest_pair_eV": 0.17, "r2SCAN_activation_energy_eV": 0.64}, "directions": {"about": "These are r²SCAN's as relaxed, and those by extent count from form A. Directions and planes are in the conventional cell, and stand for their equivalents, which together may span more dimensions than one path does. All but the lowest had a lighter search, and so are upper bounds.", "r2SCAN_barriers_by_extent_of_travel_eV": {"in all three dimensions": 0.29}}, "path": {"about": "Structures and energies here are r²SCAN's as relaxed, before the final single points, and energies count from form A. A letter stands for all of a form's copies by symmetry, and a hop may be taken either way. Up to five of the lowest forms are listed, with those on the path. Other atoms than those named may lie well off their sites.", "forms": {"A": {"r2SCAN_energy_eV": 0.0, "is": "Ge on a site of Au, with a site of Au empty 2.9 Å from its own. Nearest to the guest are 11 Au at 2.74 to 3.04 Å."}, "B": {"r2SCAN_energy_eV": 0.08, "is": "Ge on a site of Au, with a site of Au empty 4.1 Å from its own. Nearest to the guest are 12 Au at 2.85 to 2.96 Å."}}, "hops": [{"hop": 1, "between": ["A", "A"], "largest_moves": "Au by 2.7 Å", "r2SCAN_energies_along_it_eV": [0.0, 0.07, 0.25, 0.29, 0.29, 0.17, 0.07, 0.0], "is_the_highest": true}, {"hop": 2, "between": ["A", "A"], "largest_moves": "Ge by 2.5 Å", "r2SCAN_energies_along_it_eV": [0.0, 0.04, 0.12, 0.16, 0.12, 0.04, 0.0]}], "a_sequence_of_hops_that_repeats": [1, 2], "at_the_highest_saddle": "Nearest to the guest are 1 Au at 2.51 Å, 7 Au at 2.71 to 2.87 Å and 3 Au at 3.11 to 3.12 Å."}, "r2SCAN_as_relaxed_by_sites_in_the_supercell_eV": {"108": 0.29}, "structures": {"about": "The cells are the host's r²SCAN ones. The atoms are those within 4.5 Å of the guest, in Å from it, as r²SCAN relaxed them. The saddle needn't lie beside the lowest form.", "space_group": "Fm-3m (225)", "conventional_cell_ang": [[4.125, 0.0, 0.0], [0.0, 4.125, 0.0], [0.0, 0.0, 4.125]], "supercell_ang": [[0.0, 0.0, 12.374], [12.374, 0.0, 0.0], [0.0, 12.374, 0.0]], "lowest_form": ["Ge 0.00 0.00 0.00", "Au -0.11 1.89 1.98", "Au 1.89 -0.12 -1.97", "Au 1.89 -0.12 1.97", "Au -0.11 1.89 -1.98", "Au -2.24 1.90 0.00", "Au 1.91 -2.24 0.00", "Au -2.20 -0.15 -2.06", "Au -0.14 -2.21 2.06", "Au -2.21 -0.15 2.06", "Au -0.14 -2.22 -2.06", "Au -2.15 -2.15 0.00", "Au -0.13 3.95 0.00", "Au 3.95 -0.13 0.00", "Au -0.15 -0.16 4.12", "Au -0.15 -0.16 -4.12", "Au -4.29 -0.16 0.00", "Au -0.15 -4.29 0.00"], "highest_saddle": ["Ge 0.00 0.00 0.00", "Au 0.89 2.17 0.89", "Au 0.05 -1.76 -2.06", "Au -2.06 -1.76 0.05", "Au 0.04 -1.76 2.12", "Au 2.12 -1.76 0.04", "Au -1.97 0.36 -1.97", "Au 2.07 0.35 -1.96", "Au -1.96 0.35 2.07", "Au 2.19 0.20 2.19", "Au -1.97 2.42 0.09", "Au 0.09 2.42 -1.97", "Au 0.04 -3.84 0.04", "Au 0.05 0.34 -4.09", "Au -4.09 0.34 0.05", "Au 4.13 0.33 0.04", "Au 0.04 0.33 4.13"]}, "warnings_in_any_run_including_those_set_aside": {"cutoff_below_recommended": "The cutoff of 420 eV is below the recommended 500 eV."}, "run_times": ["a stretch of the search, which is many r²SCAN relaxations and elastic bands, in our DFT code, 2 runs (107 atoms): 540 to 6,404 s each on 32 vCPUs (AMD EPYC).", "r²SCAN single point, at the higher cutoff and on the finer mesh, in our DFT code, 5 runs (107 atoms): 415 to 675 s each on 16 vCPUs (AMD EPYC).", "r²SCAN relaxation and single point of a cell without the pair, in our DFT code, 3 runs (107 to 108 atoms): 552 to 667 s each on 16 vCPUs (AMD EPYC)."]}